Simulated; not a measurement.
{"formula": "C12H8N2O4S2", "space_group": "C2/c", "property": "electric field gradients and quadrupole couplings", "method": {"name": "r²SCAN+rVV10", "program": "dft", "known_error": "In our tests on 74 crystals, 83 quadrupole couplings of various elements lay typically 10% from the measured ones, and within 25% four times in five, though small ones can be far off."}, "notes": ["The gradients are for atoms at rest. Vzz is the tensor's principal value of largest size. A coupling is the size of eQVzz/h, for the isotope's tabulated quadrupole moment Q (Stone, IAEA, INDC(NDS)-0833, 2021). A site's number counts its element's sites in the structure's order.", "Our tests had no ²H, and no ¹⁴N in a molecule. Where water or a CH₃, NH₃ or NH₄ group turns, a measured coupling is an average, and can be far smaller.", "The remaining notes are on the crystal's structure and ground state.", "In a crystal of molecules, the gap in r²SCAN+rVV10 was typically 35 to 45% narrower than by G₀W₀ in our tests."], "caution": "Some of these results are doubtful; see the notes after them.", "values": {"sites": {"C1": {"Vzz_1e21_V_per_m2": 2.56, "asymmetry": 0.3}, "C2": {"Vzz_1e21_V_per_m2": -2.82, "asymmetry": 0.57}, "C3": {"Vzz_1e21_V_per_m2": 3.25, "asymmetry": 0.19}, "C4": {"Vzz_1e21_V_per_m2": 2.62, "asymmetry": 0.32}, "C5": {"Vzz_1e21_V_per_m2": -2.87, "asymmetry": 0.81}, "C6": {"Vzz_1e21_V_per_m2": 3.48, "asymmetry": 0.25}, "H1": {"Vzz_1e21_V_per_m2": 2.93, "asymmetry": 0.04, "isotope": "2H", "quadrupole_coupling_size_MHz": 0.202, "highest_NQR_line_MHz": 0.154}, "H2": {"Vzz_1e21_V_per_m2": 2.78, "asymmetry": 0.08, "isotope": "2H", "quadrupole_coupling_size_MHz": 0.192, "highest_NQR_line_MHz": 0.148}, "H3": {"Vzz_1e21_V_per_m2": 2.84, "asymmetry": 0.06, "isotope": "2H", "quadrupole_coupling_size_MHz": 0.196, "highest_NQR_line_MHz": 0.15}, "H4": {"Vzz_1e21_V_per_m2": 2.86, "asymmetry": 0.03, "isotope": "2H", "quadrupole_coupling_size_MHz": 0.198, "highest_NQR_line_MHz": 0.15}, "O1": {"Vzz_1e21_V_per_m2": -21.9, "asymmetry": 0.71, "isotope": "17O", "quadrupole_coupling_size_MHz": 13.6, "highest_NQR_line_MHz": 3.77}, "O2": {"Vzz_1e21_V_per_m2": -22.0, "asymmetry": 0.7, "isotope": "17O", "quadrupole_coupling_size_MHz": 13.6, "highest_NQR_line_MHz": 3.78}, "N": {"Vzz_1e21_V_per_m2": -2.41, "asymmetry": 0.16, "Vzz_axis": "at 61° to its shortest bond (to O)", "isotope": "14N", "quadrupole_coupling_size_MHz": 1.19, "highest_NQR_line_MHz": 0.94}, "S": {"Vzz_1e21_V_per_m2": -24.8, "asymmetry": 0.8, "isotope": "33S", "quadrupole_coupling_size_MHz": 41.6, "highest_NQR_line_MHz": 22.9}}}, "structure": {"cell": {"a": 6.886, "b": 14.145, "c": 12.565, "beta": 93.81}, "sites": [["C", "8f", 0.0045, 0.2261, 0.0091], ["C", "8f", 0.0348, 0.2188, 0.6014], ["C", "8f", 0.0655, 0.158, 0.4246], ["C", "8f", 0.1462, 0.144, 0.645], ["C", "8f", 0.1739, 0.0834, 0.4693], ["C", "8f", 0.2154, 0.0755, 0.5787], ["H", "8f", 0.0371, 0.1619, 0.3391], ["H", "8f", 0.0865, 0.2856, 0.0428], ["H", "8f", 0.1792, 0.1384, 0.7302], ["H", "8f", 0.2001, 0.4833, 0.3885], ["O", "8f", 0.1791, 0.4404, 0.0607], ["O", "8f", 0.2239, 0.0251, 0.3022], ["N", "8f", 0.2444, 0.0117, 0.399], ["S", "8f", 0.0747, 0.3065, 0.8224]], "relaxed_in": "r²SCAN+rVV10", "starting_structure": "a measured one from the Crystallography Open Database"}, "ground_state": {"method": "r²SCAN+rVV10", "program": "dft", "energy_above_hull_meV_per_atom": 454, "magnetic_order": "none"}, "notes_on_the_results": {"notes": ["By Löwdin's projections, N's p orbital along the axis of Vzz holds 1.13 electrons, and the two across it 1.06 each on average. These counts move charge from anions to cations, so they compare only between sites with like neighbours, and to about 0.03 electron. In our tests an imbalance of under 0.2 electron followed the gradient poorly.", "Where the asymmetry is near 1, Vzz's sign and axis say little."]}, "run_times": {"this_property": ["r²SCAN+rVV10 single point with electric field gradients (56 atoms, 75 k-points): 25 s on 16 vCPUs (Intel Xeon).", "r²SCAN+rVV10 single point (56 atoms, 75 k-points): 58 s on 16 vCPUs (Intel Xeon).", "Together these used 22 vCPU-minutes."]}}